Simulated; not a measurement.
{"formula": "Ba2FeO4", "space_group": "I4/mmm", "property": "magnetic moments under pressure", "method": {"name": "r²SCAN+U (U = 2.5 eV on Fe), from cells of slightly less and more volume with the shape and atoms relaxed, at 0 K", "program": "dft", "known_error": "In our tests of r²SCAN on three strongly magnetic metals, the net moment's fall with pressure was within 12% of the measured one in two of them, but three times too small in YFe₂, and in 29 crystals whose d ln m/d ln V was 1 or more, another meta-GGA found no magnetic order in half, and typically differed by a factor of two in the rest."}, "notes": ["The remaining notes are on the crystal's structure and ground state.", "r²SCAN+U can choose the wrong magnetic order, or give one to a crystal that really has none."], "caution": "The crystal's structure or ground state is in some doubt; see the notes after the results.", "structure": {"cell": {"a": 4.017, "c": 13.054}, "sites": [["Ba", "4e", 0, 0, 0.3578], ["Fe", "2a", 0, 0, 0], ["O", "4c", 0, 0.5, 0], ["O", "4e", 0, 0, 0.1467]], "relaxed_in": "r²SCAN+U (U = 2.5 eV on Fe)", "starting_structure": "a calculated one from the Alexandria database"}, "values": {"log_moment_slope_with_log_volume": 0.16, "hydrostatic_bulk_modulus_GPa": 102}, "ground_state": {"method": "r²SCAN+U", "program": "dft", "energy_above_hull_meV_per_atom": 9, "magnetic_order": "ferromagnetic", "kind_of_order_is_decided_in_this_method": false}, "notes_on_the_results": {"notes": ["With 2% less and more volume (steps of 0.02 in ln V), and the shape and atoms relaxed, in the same magnetic order, the pressure changes by +2.16 and −1.92 GPa, which is a bulk modulus of 102 GPa. Each 1% of volume changes a by 0.32% and c by 0.37%.", "The integral of the spin density's size, which is 0.62 μB per atom, changes by −0.34% when squeezed and by +0.32% when stretched, so d ln m/d ln V is 0.16. The net moment doesn't change.", "The remaining notes are on the crystal's structure and ground state.", "The crystal lies 9 meV per atom above another structure of this formula, one from our own calculations in space group Cmce.", "The magnetic order is undecided, since the lowest states are too close to rank with confidence.", "The Fe ions lie on a symmetry axis and, by a rough count from the net moment, may have their d level partly filled, and no run started from a Jahn–Teller distortion that alternates from ion to ion. So r²SCAN+U could have missed a gap that needs such a distortion, or an order of the orbitals or charges.", "The crystal comes out as a metal with its U, which suits insulators: a U favours moments, and an order of charges or orbitals that would open a gap can be missed."]}, "run_times": {"this_property": ["r²SCAN+U relaxation in a fixed cell, 7 runs (7 atoms, 864 k-points, spin-polarised): from 10 s to 26 s (both of those: 2 steps) on 16 vCPUs, summing to 2.0 min."]}}